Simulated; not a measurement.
{"formula": "KTl", "space_group": "P6_3/mmc", "property": "plasma frequency and Fermi velocity", "method": {"name": "r²SCAN", "program": "The DFT code and BoltzTraP2 26.3.1", "known_error": "In our tests on 28 metals, its plasma frequencies missed the measured ones by 13% in the median and were mostly too high, most of all in the magnets Fe and FeSn, at 1.7 and 2.6 times the measured."}, "notes": ["BoltzTraP2 interpolated the bands from 14420 irreducible k-points. The sums over the Fermi surface are at 300 K, without spin–orbit coupling. The plasma frequency is Drude's, unscreened. All electrons are taken to have one mean free path λ, which isn't calculated. Correlations that make electrons heavier are left out.", "The remaining notes are on the crystal's structure and ground state.", "A real form can lie above another if it is made at high pressure or temperature. DFT can also misrank two forms, as r²SCAN puts rutile above anatase, and hcp Co above bcc."], "caution": "Some of these results are doubtful; see the notes after them.", "structure": {"cell": {"a": 5.372, "c": 12.526}, "sites": [["K", "4f", "1/3", "2/3", 0.5913], ["Tl", "2b", 0, 0, 0.25], ["Tl", "2c", "1/3", "2/3", 0.25]], "relaxed_in": "r²SCAN", "starting_structure": "a calculated one from the Materials Project"}, "values": {"plasma_frequency_eV": 0.79, "rms_fermi_velocity_1e5_m_per_s": 2.6, "resistivity_times_mean_free_path_1e-16_ohm_m2": 222, "lowest_plasma_frequency_eV": 0.27, "highest_plasma_frequency_eV": 0.95, "resistivity_times_mean_free_path_along_best_axis_1e-16_ohm_m2": 154, "resistivity_times_mean_free_path_along_worst_axis_1e-16_ohm_m2": null}, "ground_state": {"method": "r²SCAN", "program": "dft", "energy_above_hull_meV_per_atom": 35, "magnetic_order": "none"}, "notes_on_the_results": {"notes": ["The plasma frequency is 0.95 eV in the ab plane and 0.27 along c, with a root mean square of 0.79. On their own k-mesh, these sums have 0.14 states per eV and atom at the Fermi level.", "The resistivity times λ is 154 × 10⁻¹⁶ Ω m² in the ab plane and 1900 along c, with a harmonic mean of 222. A product of over 999 isn't given as a value, since it is only rough, and the k-mesh's noise can make it far too low.", "In this method it has few carriers, whose number rests on a slight overlap of the bands, so these figures are only rough.", "The remaining notes are on the crystal's structure and ground state.", "The crystal lies 35 meV per atom above another structure of this formula, one from the Materials Project in space group Cmce.", "The ground state's bands, in r²SCAN, touch or overlap only slightly, and that functional can close a real gap.", "Spin–orbit coupling takes the ground state's density of states at the Fermi level from 0.15 to 0.07 per eV per atom."]}, "run_times": {"this_property": ["r²SCAN single point with band energies (8 atoms, 256 k-points, bands at 36 k-points): 17 s on 4 vCPUs (AMD EPYC).", "r²SCAN single point with band energies, 18 runs (8 atoms, 256 k-points): from 7 s (bands at 76 k-points) to 82 s (bands at 3,552 k-points) on 16 vCPUs (AMD EPYC), summing to 10 min.", "BoltzTraP2, band interpolation and Boltzmann transport, 6 runs (8 atoms, 5 bands): from 4 s (36 irreducible k-points) to 80 s (2,475 irreducible k-points) on 4 vCPUs (AMD EPYC), summing to 1.8 min.", "BoltzTraP2, band interpolation and Boltzmann transport, 2 runs (8 atoms, 5 bands): 5.0 min (7,104 irreducible k-points) and 25 min (14,420 irreducible k-points) on 32 vCPUs (Intel Xeon).", "Together these used 19 vCPU-hours."]}}